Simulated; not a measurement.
{"formula": "ZrCuAgZn", "space_group": "F-43m", "property": "Bader charges", "method": {"name": "r²SCAN, with Bader's analysis of the density", "program": "our DFT code", "known_error": "In our tests on over 100 crystals, our DFT code's and VASP's mean charges of an element differed by 0.01 e in the median, and by about 0.3 e at most, in perchlorates, where our DFT code's match a calculation with all the electrons."}, "notes": ["A Bader charge is not an oxidation state: in a salt it's usually smaller, and in an alloy it also counts how the atoms share the space.", "Our own script averages the atoms' charges, and gives any maximum of the density on a bond between two like atoms of a non-metal or metalloid to those atoms.", "Electrons between the atoms, as in an electride, count as an atom's unless the density has a maximum there."], "structure": {"cell": {"a": 6.339}, "sites": [["Zr", "4a", 0, 0, 0], ["Cu", "4c", 0.25, 0.25, 0.25], ["Ag", "4b", 0.5, 0.5, 0.5], ["Zn", "4d", 0.75, 0.75, 0.75]], "relaxed_in": "r²SCAN", "starting_structure": "a calculated one from the Alexandria database"}, "values": {"mean_charges_e": {"Zr": 1.47, "Cu": -0.55, "Ag": -0.6, "Zn": -0.33}, "mean_basin_volumes_Å3": {"Zr": 14.5, "Cu": 15.3, "Ag": 18.7, "Zn": 15.2}}, "ground_state": {"method": "r²SCAN", "program": "our DFT code", "energy_above_hull_meV_per_atom": 68, "magnetic_order": "none"}, "run_times": {"this_property": ["Our DFT code, r²SCAN single point with Bader charges (4 atoms, 15×15×15 k-mesh): 14 s on 4 vCPUs (AMD EPYC)."]}}